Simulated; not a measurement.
{"formula": "La3AuO", "space_group": "Cmcm", "property": "Bader charges", "method": {"name": "r²SCAN+rVV10, with Bader's analysis of the density", "program": "our DFT code", "known_error": "In our tests on over 100 crystals, our DFT code's and VASP's mean charges of an element differed by 0.01 e in the median, and by about 0.3 e at most, in perchlorates, where our DFT code's match a calculation with all the electrons."}, "notes": ["Sites are numbered by element in the order of the structure's list, and are given only where an element's atoms differ by 0.05 e or more.", "A Bader charge is not an oxidation state: in a salt it's usually smaller, and in an alloy it also counts how the atoms share the space.", "Our own script averages the atoms' charges, and gives any maximum of the density on a bond between two like atoms of a non-metal or metalloid to those atoms.", "Electrons between the atoms, as in an electride, count as an atom's unless the density has a maximum there.", "The values leave out spin–orbit coupling."], "caution": "The crystal's structure or ground state is in some doubt; see the notes after the results.", "structure": {"cell": {"a": 3.892, "b": 12.784, "c": 10.012}, "sites": [["La", "4c", 0, 0.0607, 0.25], ["La", "8f", 0, 0.373, 0.0564], ["Au", "4c", 0, 0.7549, 0.25], ["O", "4a", 0, 0, 0]], "relaxed_in": "r²SCAN+rVV10", "starting_structure": "a calculated one from the Alexandria database"}, "values": {"mean_charges_e": {"La": 1.13, "Au": -1.93, "O": -1.45}, "charges_of_unlike_sites_e": {"La1": 1.07, "La2": 1.15}, "mean_basin_volumes_Å3": {"La": 25.5, "Au": 34.6, "O": 13.5}}, "ground_state": {"method": "r²SCAN+rVV10", "program": "our DFT code", "energy_above_hull_meV_per_atom": 40, "magnetic_order": "ferromagnetic", "kind_of_order_is_decided_in_this_method": false}, "notes_on_the_results": {"notes": ["The remaining notes are on the crystal's structure and ground state.", "Another structure of this formula, one from Alexandria in space group Pnma, lies 24 meV per atom below the crystal.", "The magnetic order is undecided, since a rougher run with opposed spins, which are slight within the atomic spheres, ended near or below parallel spins and wasn't followed up. DFT often gives a metal weak moments that the real one lacks, so this one's may not be real."]}, "run_times": {"this_property": ["Our DFT code, r²SCAN+rVV10 single point with Bader charges (10 atoms, 432 k-points, spin-polarised): 76 s on 16 vCPUs (AMD EPYC)."]}}